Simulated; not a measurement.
{"formula": "KAgCoBr5", "space_group": "C2/c", "property": "magnetic ordering temperature, exchange couplings and magnons", "method": {"name": "r²SCAN+U+rVV10 (U = 2.3 eV on Co) fit to collinear orders' energies, with a classical Monte Carlo", "program": "The DFT code and UppASD 6.0.2", "known_error": "On oxides and fluorides with a U it was mostly too low, and came within a quarter of the measured ordering temperature for 7 of 9 in our first test but only 1 of 11 in a second, where it gave 0.1 to 2 times the measured one, and it was far too high for a ferromagnetic iodide."}, "notes": ["The couplings are from the energies of collinear orders, with the relaxed crystal held. 16 runs were made, in cells of up to 32 atoms. The k-meshes have 24 to 45 points.", "The Curie–Weiss temperature is much rougher than an ordering temperature, and can have the wrong sign where couplings compete.", "With the same couplings, quantum spins S would have mean-field and Curie–Weiss temperatures (S + 1)/S times as large as these classical ones.", "With a U the couplings and magnons may still be too strong. Classical spins order too low, which can hide that in the temperature.", "The remaining notes are on the crystal's structure and ground state.", "In our tests on five chlorides and bromides, the gap in r²SCAN with a U was up to 1.5 eV too narrow.", "r²SCAN+U+rVV10 can choose the wrong magnetic order, or give one to a crystal that really has none."], "caution": "Some of these results are doubtful; see the notes after them.", "structure": {"cell": {"a": 9.365, "b": 11.828, "c": 9.307, "beta": 110.7}, "sites": [["K", "4e", 0, 0.3657, 0.25], ["Ag", "4a", 0, 0, 0], ["Co", "4e", 0, 0.6952, 0.25], ["Br", "4e", 0, 0.0866, 0.25], ["Br", "8f", 0.133, 0.1938, 0.6173], ["Br", "8f", 0.174, 0.4152, 0.953]], "relaxed_in": "r²SCAN+U+rVV10 (U = 2.3 eV on Co)", "starting_structure": "a calculated one from the Alexandria database"}, "values": {"neel_temperature_K": null}, "ground_state": {"method": "r²SCAN+U+rVV10", "program": "dft", "energy_above_hull_meV_per_atom": 48, "magnetic_order": "antiferromagnetic"}, "notes_on_the_results": {"notes": ["The fit is too poor for any of the figures below to be given as a value. Such a misfit comes from couplings of more than two spins, from orbitals that are filled differently in different orders, or from longer couplings than could be fitted.", "They are fitted to E = −Σ J e·e over pairs of unit vectors, so a positive J favours parallel spins. There are 7 couplings, out to 9.4 Å, which take in those of longer bonds. Of the couplings, 6 are too small to tell from none, and taken as none. The fit misses the energies by 1.2 meV per spin, where those energies span 3.5 meV per spin. The spins are Co 2.9 μB, by the orders' net moments.", "The chief couplings in meV, each with the first atom's number of such neighbours: Co–Co −0.70 (2 at 5.46 Å).", "All of one atom's couplings add up to: Co −1.40 meV.", "Cooled in UppASD, the model ends in a spiral or canted state, 1.4 meV per spin below this order. In that state the Co–Co pairs at 5.46 Å that are parallel in this order have a mean cosine of −1.00. The gain is under twice what the fit misses its own energies by, so it doesn't show which state is really lower.", "In a classical Monte Carlo (UppASD) it is disordered even at a twenty-fifth of the 5.4 K of mean field, so no ordering temperature or magnons are given. Its couplings of over a twentieth of the strongest join the spins only into chains. The Curie–Weiss temperature is −5.4 K for these classical spins."]}, "run_times": {"this_property": ["r²SCAN+U+rVV10 single point, 16 runs (spin-polarised): from 13 s (16 atoms, 45 k-points) to 63 s (32 atoms, 24 k-points) on 16 vCPUs, summing to 11 min.", "UppASD, classical Heisenberg Monte Carlo temperature scan with the model's ground state (4 spins and 4 couplings per cell, supercells of some thousands of spins): 49 s on 16 vCPUs (AMD EPYC).", "Together these used 3.3 vCPU-hours."]}}